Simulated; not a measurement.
{"fragment": "Ir(EtCp)(chd)", "formula": "IrC13H17", "covered_by": "CO*, 9 in the cell, or 5.6 a nm²", "abbreviations": {"EtCp": "ethylcyclopentadienyl, C7H9", "chd": "1,3-cyclohexadiene, C6H8"}, "face": "Ir(111)", "about": "Part of a network of reactions for the thermal atomic layer deposition of Ir on itself. The slab was cut from the crystal at rev-vdW-DF2's lattice (a = 3.859 Å), and is 11.1 Å thick, with its lowest 67% of atoms held. In rev-vdW-DF2's tests of this slab with Cl, CO and an adatom, a finer k-mesh than the energies' moved an energy of adsorption by up to 0.02 eV (1.0%), a wider cell (where the site was the same) by 0.05 eV (2.3%), and more held layers by 0.06 eV (2.9%), where the percentages are of those energies' mean size.", "method": "Plane-wave PAW DFT in our DFT code. rev-vdW-DF2 made the structures and vibrations, from starts that learned potentials proposed, and r²SCAN+rVV10, optB88-vdW and RPBE are single points on those structures. optB88-vdW is close kin to rev-vdW-DF2, so their agreement shows little. RPBE has no dispersion, so it binds large fragments too weakly, to the slab and to each other. A star marks what is adsorbed. Energies are electronic, with no zero-point energy unless they say so. PET-MAD ran with D3 dispersion. The slab is Ir150, with its lowest 100 atoms held, in a cell of 1.61 nm² by 32.5 Å, with a dipole correction. Its k-mesh is 2×2 shifted for structures and 3×3 shifted for energies, which are extrapolated from a Gaussian smearing of 0.2 eV. Each energy had a search for lower electronic states. rev-vdW-DF2's also tested for a magnet, and the other methods have spin only where it found one. In a bond or a structure the slab's atoms are marked (s) and the layer's (l), and z is from the slab's highest atom under the layer alone. Atoms count as bonded within 1.22 times the sum of their covalent radii plus 0.1 Å, and hollows of different stacking aren't told apart. Wavenumbers are with the slab held still, so by the reduced mass the stretch of a bond to one of its atoms is too low, by up to about half where that atom is much the lighter. The layer is held still too, so the stretch of a heavy atom's bond to one of its light atoms can be several times too low. The layer's copies are spectators, and whatever the equation names is added to them. Every structure has that same count, which stay whole on the slab but are arranged anew, and its energy is taken against the layer alone, as its own search arranged it, which needn't be the lowest way. What is added can squeeze the spectators into the rest of a small cell, which can cost more than on a wide face at this coverage. Only a metal atom that is added, bare or in a complex, may bond to spectators, and not if one of its ligands is their like. Any other bond to one counts as another species, and so as another step. Whether such a layer would form, or last at a process's temperature, isn't tested here.", "the_layer_alone_in_rev-vdW-DF2": {"copies_by_their_bonds": {"C to 1 Ir": 9}}, "known_errors": ["Against 9 binding energies of H, O and small molecules on Ru, Rh and Ir, derived from measurements, the mean absolute error was 0.33 eV (29% of the mean size) in rev-vdW-DF2, 0.49 (43%) in r²SCAN+rVV10, 0.33 (29%) in optB88-vdW and 0.29 (25%) in RPBE. In rev-vdW-DF2, all of them were too strong. RPBE's error is mostly that of NH₃ and two alkanes, which it binds too weakly or not at all. In rev-vdW-DF2, 7 differences between them of over 0.2 eV (0.61 on average) were 25% off, and 100% had the right sign. So rev-vdW-DF2 missed our pass mark (0.2 eV and 25%, with differences under 50% off and 85% right in sign). Trends between faces are barely tested. No measured case had a halogen, a precursor or a large ligand, or was on Mo or a compound.", "In all 26 whole reactions that were checked against tabulated enthalpies (of metal halides, carbonyls and RuO₄), all four methods put the way from the gaseous precursor to the film too far uphill, by a mean 1.6 to 1.9 eV a molecule (47% to 57% of the mean size). Their spread doesn't show this error, and how it's shared among the steps is unknown.", "That check is of clean faces. Among spectators only two values were checked, water's binding among O on Ru and CO's barrier to burning among O on Rh (with 0.44 of a layer, against the measured 0.5), and the mean absolute error was 0.18 eV (20% of the mean size) in rev-vdW-DF2, 0.33 (37%) in r²SCAN+rVV10, 0.18 (21%) in optB88-vdW and 0.27 (30%) in RPBE. These are too few for a pass.", "A lower arrangement may exist. A fragment that is no step's reactant has seldom had such a start.", "Of 161 random states and tops on covered faces, a search twice as long from another seed found one lower by over 0.1 eV for 29 (18%), by 1.12 eV at most, and only a higher one for 25. It found one for 1 of the 2 that had none.", "In 14 random cases with no spin in the narrower cells, VASP's r²SCAN+rVV10 gave the saddles' heights over their two ends within 0.008 eV of this program's on average (1.0% of their mean size), and 0.04 eV at worst."], "search": "The learned potential PET-MAD relaxed 56 starts, and then 48 changes to the lowest. The starts brought the free molecule down onto the layer or into a hole in it, or took its poses from the clean face, so a lower form may lie behind a barrier. Another learned potential relaxed the lowest again. DFT relaxed 5 of the proposed structures.", "reaction": "Ir(EtCp)(chd)(g) → Ir(EtCp)(chd)*", "its_energy_eV": {"covered": {"rev-vdW-DF2": -1.21, "r²SCAN+rVV10": -1.55, "optB88-vdW": -1.42, "RPBE": 0.87, "range": "2.42 eV, 192% of their mean size (0.34 eV without RPBE)", "signs": "differ, but only by RPBE's"}, "clean": {"rev-vdW-DF2": -1.29, "r²SCAN+rVV10": -1.71, "optB88-vdW": -1.39, "RPBE": 0.55}}, "rise_from_the_clean_face_eV": {"rev-vdW-DF2": 0.08, "r²SCAN+rVV10": 0.17, "optB88-vdW": -0.03, "RPBE": 0.32, "range": "0.35 eV, 233% of their mean size (0.20 eV without RPBE)", "signs": "too near zero to tell"}, "in_rev-vdW-DF2": {"bonded": "C to 1 Ir", "bonded_on_the_clean_face": "C to 1 Ir", "bonds_to_the_slab_Å": {"C14–Ir(s)": [2.28]}, "own_bonds_Å": {"C2–C6": 1.52, "Ir1–C9": 2.23, "C6–C9": 1.49, "Ir1–C10": 2.2, "C9–C10": 1.45, "Ir1–C12": 2.25, "C10–C12": 1.42, "Ir1–C14": 2.4, "C12–C14": 1.47, "Ir1–C16": 2.21, "C9–C16": 1.42, "C14–C16": 1.48, "Ir1–C18": 2.12, "Ir1–C20": 2.15, "C18–C20": 1.44, "Ir1–C22": 2.17, "C20–C22": 1.43, "C22–C24": 1.52, "C24–C27": 1.54, "Ir1–C30": 2.12, "C18–C30": 1.45, "C27–C30": 1.51}, "bader_charge_e": 0.44, "bader_charges_e": {"Ir1": 0.51, "C2": 0.03, "C6": 0.07, "C9": -0.07, "C10": -0.11, "C12": -0.09, "C14": -0.14, "C16": -0.14, "C18": -0.1, "C20": -0.1, "C22": -0.09, "C24": 0.06, "C27": 0.06, "C30": -0.05}, "work_function_eV": {"the_layer_alone": 6.1, "with_it": 4.73}, "wavenumbers_cm-1": "25 26 38 51 59 64 75 91 108 128 154 158 222 236 259 308 338 368 396 413 430 437 513 531 556 577 612 613 748 759 784 804 831 835 837 847 859 868 892 899 906 944 963 970 994 998 1001 1006 1038 1047 1052 1054 1096 1127 1163 1166 1191 1225 1238 1239 1259 1300 1305 1316 1335 1355 1367 1381 1393 1394 1414 1434 1438 1447 1450 1454 2838 2912 2925 2929 2957 2966 2974 2986 2991 3022 3042 3054 3074 3101 3120 3133 3148", "to_the_nearest_spectators_Å": ["H11–O(l) 2.59", "H13–O(l) 2.63", "H11–O(l) 2.75"], "structure_Å": "Ir1 0.00 0.00 4.51; C2 2.24 -3.20 3.65; H3 2.77 -2.90 2.73; H4 2.57 -2.54 4.47; H5 2.54 -4.23 3.89; C6 0.73 -3.11 3.44; H7 0.18 -3.52 4.31; H8 0.44 -3.76 2.58; C9 0.22 -1.74 3.13; C10 -1.18 -1.34 3.21; H11 -1.98 -1.96 3.59; C12 -1.31 -0.03 2.68; H13 -2.23 0.55 2.64; C14 -0.02 0.41 2.14; H15 0.25 1.47 2.21; C16 0.94 -0.63 2.60; H17 2.01 -0.59 2.46; C18 -0.82 0.94 6.23; H19 -1.77 1.48 6.19; C20 0.43 1.57 5.91; H21 0.46 2.60 5.56; C22 1.56 0.69 5.86; H23 2.47 1.09 5.42; C24 1.76 -0.37 6.93; H25 2.49 -1.10 6.58; H26 2.20 0.11 7.83; C27 0.42 -1.06 7.28; H28 0.48 -2.14 7.10; H29 0.17 -0.93 8.35; C30 -0.71 -0.49 6.44; H31 -1.65 -1.05 6.48; Ir(s) -0.10 0.39 -0.14; O(l) -4.48 -1.68 2.96; O(l) -4.25 2.21 2.95; O(l) -2.64 -4.55 2.98"}, "run_times": ["a search for a fragment's layers with the learned potential PET-MAD (212 atoms): 5,103 s on 16 vCPUs (AMD EPYC).", "anneals by molecular dynamics, and relaxations with a learned potential, and not DFT (168 atoms): 141 s on one shared H100.", "relaxations with a learned potential, and not DFT, 2 runs (168 to 199 atoms): 1 to 3 s each on one shared H100.", "rev-vdW-DF2 relaxation of a slab in our DFT code, 9 runs (168 to 199 atoms): 200 to 4,309 s each on 16 vCPUs (AMD EPYC, Intel Xeon).", "a run of our DFT code that needed more memory, 3 runs (168 to 199 atoms): 273 to 475 s each on 16 vCPUs (AMD EPYC, Intel Xeon).", "rev-vdW-DF2 single point on a slab in our DFT code, with a search for lower electronic states, 3 runs (168 to 199 atoms): 722 to 909 s each on 32 vCPUs (AMD EPYC, Intel Xeon).", "a search for a fragment's poses with the learned potential PET-MAD (181 atoms): 1,815 s on 16 vCPUs (AMD EPYC).", "a search for a fragment's poses among spectators with the learned potential PET-MAD (199 atoms): 945 s on 16 vCPUs (AMD EPYC).", "r²SCAN+rVV10 single point on a slab in our DFT code, with a search for lower electronic states, 2 runs (168 to 199 atoms): 783 to 895 s each on 16 vCPUs (AMD EPYC).", "optB88-vdW single point on a slab in our DFT code, with a search for lower electronic states, 2 runs (168 to 199 atoms): 285 to 353 s each on 16 vCPUs (AMD EPYC, Intel Xeon).", "RPBE single point on a slab in our DFT code, with a search for lower electronic states, 2 runs (168 to 199 atoms): 244 to 254 s each on 16 vCPUs (AMD EPYC).", "rev-vdW-DF2 single point on a slab in our DFT code, with a search for lower electronic states (168 atoms): 229 s on 16 vCPUs (Intel Xeon).", "rev-vdW-DF2 force constants of an adsorbate by finite differences in our DFT code, 6 runs (199 atoms): 1,737 to 6,357 s each on 16 vCPUs (AMD EPYC, Intel Xeon)."]}